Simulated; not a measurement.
{"formula": "Na3Pm2TmSe6", "space_group": "C2/m", "property": "relaxed structure and formation energy", "method": {"name": "r²SCAN+rVV10", "program": "our DFT code"}, "notes": ["A learned potential took the relaxation's first steps, and DFT finished it. No distortion of lower symmetry was looked for, except any that an order of spins or orbitals brings, so the crystal may be unstable against one.", "The hull is built from a list of measured and predicted phases of these elements, in the same method. Most of those were relaxed by a learned potential and then loosely by DFT, which in a few left the potential's cell as it was.", "The density takes Pm's mass number as 145.", "A label such as Na1 counts that element's sites, in the structure's order.", "The formation energy is relative to bcc Na, double hcp Pm, hcp Tm (taken without spin, though weak 5d moments would lower that metal by about 25 meV per atom in r²SCAN with 4f frozen) and trigonal Se.", "Our list of phases has no other structure of this formula, so none was compared.", "Pm and Tm are calculated as trivalent, with their 4f electrons held in the core, so those moments and levels are left out. Their PAW files are pslibrary's, regenerated with an added f projector that was set by agreement with VASP.", "Holding 4f in the core leaves false steps in formation energy from one lanthanide to the next. The energy above the hull mostly cancels these steps. A frozen 4f shell overstates the lanthanides' contraction. In our r²SCAN tests against measured cells, insulators' volumes were typically 2% too large with Pr or Nd and 1 to 2% too small with Dy to Tm, against 0.5% too large with Y, La or Lu. Tm's empty 4f level may really lie below the conduction band, and narrow the gap.", "Promethium has no stable isotope, so this crystal is radioactive.", "The gap in r²SCAN+rVV10 is usually too narrow, unless a real 4f level lies inside it."], "values": {"formation_energy_eV_per_atom": -1.972, "energy_above_hull_meV_per_atom": 4, "band_gap_eV": 2.12, "gap_is_direct": false, "least_direct_gap_eV": 2.52, "density_g_per_cm3": 5.38, "volume_Å3_per_atom": 25.77, "magnetic_order_without_4f_moments": "none", "dimensions_of_bonding": 3, "is_polar": false, "nearest_neighbours_Å": {"Tm–Se": 2.84, "Pm–Se": 2.92, "Na–Se": 2.98}, "neighbours": {"Na1": "6 Se (4 at 2.98 and 2 at 3.07 Å) [NaSe₆ octahedron, angles 85 to 95°]", "Na2": "6 Se (2 at 2.98, 2 at 3.00 and 2 at 3.05 Å) [NaSe₆ octahedron, angles 85 to 93°]", "Pm": "6 Se (2 at 2.92 and 4 at 2.93 Å) [PmSe₆ octahedron, angles 86 to 92°]", "Tm": "6 Se at 2.84 Å [TmSe₆ octahedron]", "Se1": "1 Tm at 2.84 Å, 2 Pm at 2.92 Å and 3 Na (2 at 3.00 and 1 at 3.07 Å)", "Se2": "1 Tm at 2.84 Å, 2 Pm at 2.93 Å and 3 Na (2 at 2.98 and 1 at 3.05 Å)"}, "lowest_mixture_of_other_formulas": [{"formula": "NaPmSe2", "space_group": "R-3m", "share_of_atoms": 0.667, "formation_energy_eV_per_atom": -1.969, "structure_is_by_analogy": true}, {"formula": "NaTmSe2", "space_group": "R-3m", "share_of_atoms": 0.333, "formation_energy_eV_per_atom": -1.99, "structure_is_by_analogy": true}], "energy_above_that_mixture_meV_per_atom": 4}, "structure": {"cell": {"a": 7.209, "b": 12.487, "c": 7.281, "beta": 109.3}, "sites": [["Na", "2a", 0, 0, 0], ["Na", "4g", 0, 0.3317, 0], ["Pm", "4h", 0, 0.1664, 0.5], ["Tm", "2d", 0, 0.5, 0.5], ["Se", "4i", 0.2552, 0, 0.7353], ["Se", "8j", 0.2403, 0.3382, 0.7358]], "relaxed_in": "r²SCAN+rVV10", "before_relaxation": {"source": "a calculated one from the Alexandria database", "space_group": "C2/m", "cell": {"a": 7.277, "b": 12.607, "c": 7.423, "beta": 109.1}, "sites": [["Na", "2a", 0, 0, 0], ["Na", "4g", 0, 0.3323, 0], ["Pm", "4h", 0, 0.1665, 0.5], ["Tm", "2d", 0, 0.5, 0.5], ["Se", "4i", 0.2534, 0, 0.7313], ["Se", "8j", 0.2394, 0.3379, 0.7322]]}}, "notes_on_the_results": {"notes": ["Through its 6 Se, each Na shares edges with 6 Na, 4 Pm and 2 Tm, and corners with 4 Pm and 2 Tm. Through its 6 Se, Pm shares edges with 6 Na, 3 Pm and 3 Tm, and corners with 6 Na. Through its 6 Se, Tm shares edges with 6 Na and 6 Pm, and corners with 6 Na.", "No moments survive from a start with parallel spins.", "The band gap is indirect, from Γ to the zone-boundary point k = (0.5, 0.5, −0.5). The least direct gap lies at the zone-boundary point k = (0.5, 0.5, −0.5). Here k is in the reciprocal axes of the conventional cell."], "on_the_method": {"known_error": "On compounds with a large volume per atom in our tests, it missed measured formation enthalpies by 0.06 eV per atom and volumes by 1.7% on average. Its competing phases and elements may have used any of our builds. Put on one zero, their energies agreed within 0.13 meV per atom in nine of ten, but about one magnetic run in fifty ended in another state."}}, "run_times": {"relaxation_and_ground_state": ["The learned potential PET-OMat, first guess at the structure, which DFT may not use (12 atoms): 6 s on 4 vCPUs (Intel Xeon).", "Our DFT code, r²SCAN+rVV10 single point (12 atoms, 40 k-points, spin-polarised): 44 s on 4 vCPUs (Intel Xeon).", "Our DFT code, r²SCAN+rVV10 single point (12 atoms, 5×5×5 k-mesh): 10 s on 16 vCPUs (Intel Xeon).", "Our DFT code, r²SCAN+rVV10 relaxation (12 atoms, 40 k-points, 5 steps): 10 s on 16 vCPUs (Intel Xeon).", "Our DFT code, r²SCAN+rVV10 single point with band energies, 2 runs (12 atoms, 36 k-points): 6 s (bands at 79 k-points) and 10 s (bands at 48 k-points) on 16 vCPUs.", "Our DFT code, r²SCAN+rVV10 single point with band energies (12 atoms, 36 k-points, bands at 15 k-points): 24 s on 4 vCPUs (Intel Xeon).", "Together these used 15 vCPU-minutes."]}}